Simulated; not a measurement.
{"formula": "HfPdPtGa", "space_group": "F-43m", "property": "orbital make-up of the electronic states", "method": {"name": "r²SCAN, with Löwdin's projections of the states", "program": "our DFT code", "known_error": "In our tests on 61 crystals, our DFT code and VASP agreed within 0.05 eV on a centre and 1 point on a share nine times in ten, but another choice of orbitals often changes a share by 10 to 60% of itself, and typically moves a centre by 0.1 eV, or by 0.3 for an early metal's d and 0.7 for a metal's p."}, "notes": ["Our DFT code projects the states on free atoms' orbitals, made orthogonal by Löwdin's method, and our own script averages over energy, so counts and shares are approximate.", "A shell's centre is the mean energy of the middle 80% of its filled states, over all its element's atoms, and its marks are the means around their 10% and 90% points. Its count includes its share of the bonds, so a formally empty shell has one too.", "Energies are from the Fermi level, and states are counted down to −12 eV, or −17 for Hf 5d, Ga 4s and Ga 4p. A shell may have gaps between its marks, so its centre is a mean and needn't be a level. Weight in a distant band can pull a mark far out, and the centre too.", "Densities of states are of both spins, and are converged to about 5%, except beside narrow peaks and in dips. Those at the Fermi level are averaged over about 0.1 eV, so beside a steep edge they take in its tail.", "The rest of the states lies in shells that aren't named, such as most elements' outer s, or in no orbital, as between the atoms. Most metals' empty p shells aren't projected on, so their neighbours' counts and shares take in part of that weight.", "These states are calculated without spin–orbit coupling, which would split Hf 5d and Pt 5d."], "structure": {"cell": {"a": 6.395}, "sites": [["Hf", "4a", 0, 0, 0], ["Pd", "4c", 0.25, 0.25, 0.25], ["Pt", "4d", 0.75, 0.75, 0.75], ["Ga", "4b", 0.5, 0.5, 0.5]], "relaxed_in": "r²SCAN", "starting_structure": "a calculated one from the Alexandria database"}, "values": {"filled_shells": {"Hf 5d": {"electrons_per_atom": 2.9, "centre_eV": -3.58, "lower_mark_eV": -6.7, "upper_mark_eV": -0.5}, "Pd 4d": {"electrons_per_atom": 9.3, "centre_eV": -3.76, "lower_mark_eV": -5.4, "upper_mark_eV": -2.0}, "Pt 5d": {"electrons_per_atom": 8.9, "centre_eV": -4.16, "lower_mark_eV": -5.6, "upper_mark_eV": -2.3}, "Ga 4s": {"electrons_per_atom": 1.2, "centre_eV": -7.38, "lower_mark_eV": -9.3, "upper_mark_eV": -2.1}, "Ga 4p": {"electrons_per_atom": 2.5, "centre_eV": -3.83, "lower_mark_eV": -6.6, "upper_mark_eV": -0.6}}, "states_at_the_fermi_level_per_eV_per_atom": 0.47, "mean_states_per_eV_per_atom_in_ranges_from_the_fermi_level": {"−1.5 to 0 eV": 0.51, "−0.3 to 0 eV": 0.44, "0 to 0.3 eV": 0.52, "0 to 1.5 eV": 0.35}, "shares_at_the_fermi_level_percent": {"Hf 5d": 36, "Ga 4p": 20, "Pd 4d": 17, "Pt 5d": 15, "Ga 4s": 2, "the rest": 9}, "states_at_the_fermi_level_per_eV_per_atom_of_its_element": {"Hf 5d": 0.69, "Pd 4d": 0.33, "Pt 5d": 0.29, "Ga 4s": 0.041, "Ga 4p": 0.38}}, "ground_state": {"method": "r²SCAN", "program": "our DFT code", "energy_above_hull_meV_per_atom": 100, "magnetic_order": "none"}, "notes_on_the_results": {"notes": ["Within 1.5 eV of the Fermi level the density of states, per eV and atom and averaged over about 0.1 eV, is highest (0.80) at −1.20 eV. It stays above half of that from −1.38 to +0.42 eV. Within 1.5 eV of the Fermi level it is lowest (0.16) at the lower end of that range."]}, "run_times": {"this_property": ["Our DFT code, r²SCAN single point with density of states (4 atoms, 10×10×10 k-mesh, 18×18×18 k-mesh for the density of states): 29 s on 4 vCPUs (Intel Xeon)."]}}